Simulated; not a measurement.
{"formula": "GeAsSe", "space_group": "Pnna", "property": "a calculation that gave no result", "of": {"calculation": "a search for hops in a learned potential", "settings": {"ion": "Se", "by": "interstitial"}}, "method": {"name": "a search for hops in a learned potential, for the crystal as relaxed in r²SCAN+rVV10", "program": "UPET 0.3.1, and the DFT code"}, "notes": ["The remaining notes are on the crystal's structure and ground state.", "The gap in r²SCAN+rVV10 is typically 20 to 30% too narrow, by our tests."], "structure": {"cell": {"a": 5.085, "b": 10.188, "c": 11.907}, "sites": [["Ge", "4c", 0.25, 0, 0.2343], ["Ge", "4d", 0.7052, 0.25, 0.25], ["As", "8e", 0.0785, 0.5855, 0.8688], ["Se", "8e", 0.0716, 0.6566, 0.39]], "relaxed_in": "r²SCAN+rVV10", "starting_structure": "a measured one from the Crystallography Open Database"}, "ground_state": {"method": "r²SCAN+rVV10", "program": "dft", "energy_above_hull_meV_per_atom": 0, "magnetic_order": "none"}, "notes_on_the_results": {"notes": ["No barrier is given for interstitial Se, since the learned potential PET-MAD lets the extra Se bond to another, as a neutral atom would and an ion wouldn't, so it may have missed the ion's own hops. So DFT had no sound path to calculate. The search ran in the learned potential PET-MAD, in a supercell of 96 atoms that repeats every 14.4 Å, with the crystal's lattice held. The interstitial and its saddles were then relaxed again in a cell of 192 atoms (15.7 Å), whose energies are given. The potential has no notion of charge. The interstitial can rest in several forms. Form A is at (0.44, 0.16, 0.51), with 1 As at 2.25 Å and 1 Se at 2.84 Å. Form B, which is 0.04 eV higher, is at (0.75, 0.00, 0.09), with 4 Ge at 3.21 to 3.34 Å, 3 As at 3.66 to 4.23 Å, 2 Se at 2.46 to 2.76 Å and 2 more Se at 3.09 to 3.13 Å. Form C, which is 0.06 eV higher, is at (0.00, 0.00, 0.00), with 2 Ge at 3.28 to 3.33 Å, 2 Se at 2.42 to 2.66 Å and 2 more Se at 3.09 to 3.12 Å. Form D, which is 0.04 eV higher, is at (0.14, 0.36, 0.05), with 1 As at 2.24 Å, 3 more As at 2.86 to 3.32 Å and 3 Ge at 3.32 to 3.84 Å. Form E, which is 0.10 eV higher, is a pair of Se atoms 2.39 Å apart that share one Se site. Form F, which is 0.08 eV higher, is at (0.48, 0.19, 0.60), with 1 As at 2.31 Å and 1 Ge at 2.35 Å (1 atom of As has moved 1.3 Å). Form G, which is 0.13 eV higher, is a pair of Se atoms 2.33 Å apart that share one Se site. Form H is 0.18 eV higher. Energies are counted from the interstitial's lowest form. The interstitial's lowest hops are one from form A to form D, of 1.14 Å, with its saddle at 0.05 eV; one from form B to form C, of 1.66 Å, at 0.18 eV; one from form D to form F, of 1.14 Å, at 0.18 eV; one from form D to form E, in which 2 atoms move together, by 1.06 and 0.84 Å, at 0.20 eV; one from form A to form E, in which 2 atoms move, but not in step, by 1.63 and 0.84 Å, at 0.25 eV. Of 80 candidate hops, 31 were followed to a saddle. As the potential relaxes them, without DFT, the hops that it followed to a saddle cross the crystal along a at 0.18 eV. That figure doesn't count as a value. Every barrier, place, length and energy here, but the perfect crystal's, comes from structures that the learned potential relaxed and DFT didn't. In the supercell the potential has 0.16 eV for the saddle that limits its own easiest path, and on the same structures, with no atom moved, a second potential, PET-OMat, has 0.24 eV."]}, "run_times": {"this_calculation": ["The learned potential PET-MAD, relaxations and nudged elastic bands for an interstitial's hops, then single points of the smaller cell in PET-OMat (97 atoms, at least 31 paths, minima and saddles relaxed again with 193 atoms): 1.9 h on 16 vCPUs (AMD EPYC)."]}}